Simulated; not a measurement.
{"formula": "Zn2Sn2As3P", "space_group": "C2", "property": "point defect", "of": {"defect": "Sm on Zn's site"}, "method": {"name": "HSE06 supercell at one k-point, with the atoms held where r²SCAN+rVV10 left them after a search in PBEsol, and corrected for its size, with the 4f electrons of Sm held in the core, as many as Sm³⁺ has", "program": "VASP 6.6.1, with our DFT code for the band gap and the permittivities, and pydefect 0.10.1 for the correction", "known_error": "This sort of defect wasn't checked systematically, but donors' levels deeper than 0.1 eV were 0.3 eV from measured ones on average, and anion vacancies' 0.5 eV; any level at which the 4f shell of Sm gains or loses an electron is missing, and so is any charge that needs one."}, "notes": ["Charges from +1 to −3 were calculated, in a supercell of 48 atoms whose images lie 10.8 Å apart. There, at one mean-value k-point, away from Γ, VASP relaxed 19 defect structures with PBEsol, and then, with r²SCAN+rVV10, the best at each charge that the defect held. A relaxation stops, often at its first step in the second functional, once it is predicted to gain under 4 meV more in the first or 8 meV in the second, and that gain is counted. One that runs out of steps may have up to 50 meV left. The size correction (after Kumagai and Oba) uses a static permittivity of 14.5 to 15.1 by axis.", "The 4f electrons of Sm are held in the core, so any band edge, level or trapping that they would bring is left out.", "Only the nearest neighbours are listed, so longer bonds may be left out.", "A shallow level's depth isn't the hybrid's own, since the model takes its mass and permittivity from the study in r²SCAN."], "caution": "The crystal's structure or ground state is in some doubt; see the notes after the results.", "structure": {"cell": {"a": 12.968, "b": 5.792, "c": 5.775, "beta": 116.44}, "sites": [["Zn", "4c", 0.1206, 0, 0.8604], ["Sn", "4c", 0.1244, 0.4877, 0.3776], ["As", "2a", 0, 0.7662, 0], ["As", "4c", 0.2499, 0.7416, 0.7769], ["P", "2b", 0, 0.2252, 0.5]], "relaxed_in": "r²SCAN+rVV10", "starting_structure": "a calculated one from the Open Quantum Materials Database"}, "values": {"host_band_gap_eV": 0.97, "stable_charges": [1, 0], "transition_levels": [{"charges": "+1/0", "above_valence_band_eV": 0.97, "below_conduction_band_eV": 0.0, "kind": "shallow donor"}]}, "ground_state": {"method": "r²SCAN+rVV10", "program": "our DFT code", "energy_above_hull_meV_per_atom": 2, "magnetic_order": "none"}, "notes_on_the_results": {"notes": ["VASP then ran HSE06 on two of the defect's structures and on the perfect cell, with the atoms held. Those are the states that were stable in r²SCAN or might become so, and the hybrid hasn't tested any other charge. The valence-band top is the perfect cell's highest level, moved by r²SCAN's step from its k-point to the true top, and the gap of 1.0 eV is HSE06's by our DFT code. These values leave out spin–orbit coupling, which narrows the ground state's gap by 0.07 eV.", "As the Fermi level rises through the gap, the defect's charge goes from +1 to 0. (+1/0) is shallow: no deeper state of its electron was found, and a hydrogen-like model with a calculated band mass of 0.072 free-electron masses binds it by under 0.01 eV. No negative state was found to be stable in the gap.", "Counting from the valence-band top, the study from r²SCAN+rVV10's energies, in the same gap, has (+1/0) shallow, under 0.01 eV from the conduction-band bottom by a hydrogen-like model.", "At a charge of +1, it has 1 P at 2.70 Å and 3 As at 2.78 Å, where Zn had 1 P at 2.36 Å and 3 As at 2.46 Å.", "The remaining notes are on the crystal's structure and ground state.", "At its size, the gap in r²SCAN+rVV10 is typically 20 to 40% too narrow, by our tests, and can be under half the real one."]}, "run_times": {"this_property": ["Our DFT code, r²SCAN single point, 2 runs (8 atoms): 11 s (48 k-points) and 22 s (200 k-points) on 4 vCPUs (AMD EPYC).", "Our DFT code, r²SCAN single point with band energies (8 atoms, 135 k-points, bands at 172 k-points): 15 s on 16 vCPUs (AMD EPYC).", "Our DFT code, r²SCAN single point with band energies, 2 runs (8 atoms): 12 s (5×5×5 k-mesh, bands at 4 k-points) and 19 s (135 k-points, bands at 5 k-points) on 4 vCPUs (AMD EPYC).", "Our DFT code, HSE06 single point with band energies (8 atoms, 75 k-points, bands at 3 k-points): 1.9 min on 16 vCPUs (AMD EPYC).", "Our DFT code, r²SCAN DFPT Γ-point phonons, permittivity and Born charges with their ground state (8 atoms, 200 k-points, further k-points of its own for the field's response): 3.7 min on 16 vCPUs (AMD EPYC).", "pydefect, finite-size charge corrections, 21 runs: 2 to 3 s each on 4 vCPUs (AMD EPYC), summing to 57 s.", "Its runs, timed or not, include those on the perfect crystal, and the semilocal search for the defect's structures."]}}